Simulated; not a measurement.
{"material": "amorphous SiO₂/largely crystalline HfO₂ with an oxide layer of 50% Ge and 50% Ra", "family": "dipole layers between amorphous silica and largely crystalline hafnia", "design": {"dopant": "Ra", "codopant": "Ge", "share": 50}, "added_cations_1e14_per_cm2": {"Ge": 3.63, "Ra": 3.63}, "method": "Learned potentials made this structure. NEP89 quenched the two films, and PET-MAD relaxed them, and then, with every mass set to 25 u, melted the middle of the stack at 5000 K, held it at 3200 K for 4.5 ps, cooled it to 1400 K in 9 ps and then to 100 K, and relaxed it. r²SCAN at 500 eV (PAW, Γ point, dipole correction) then relaxed it for up to 12 steps, towards 0.12 eV/Å. Atoms tagged 0 stayed where the potentials put them, and those tagged 2 moved as one body. The undoped stacks' and crystalline oxides' values were calculated beforehand in the DFT code, with the same PAW files. A threshold shift is the vacuum step of a blank, which is the same stack with a layer of HfO₂, less this stack's.", "check_against_measurements": "This method missed its check: for six elements, differences between mean shifts were 0.32 V off, where 0.25 was allowed and predicting no change gives 0.44. That supports a large change's direction, and not its size. The other quantities are unchecked. No measured shift was compared for Ge. No measured shift was compared for Ra.", "limits": "There is no silicon channel, gate metal or fixed charge, and the layer was put at the interface by hand. The potentials have no explicit long-range electrostatics. PET-MAD's energies favour large dipoles more than r²SCAN's do, so it probably exaggerates differences between layers. The slab's free faces can set its gap. The melt's height is fixed by an assumed volume for each oxide, which the added thickness mostly repeats.", "note": "This is one small glass. Its step scatters from glass to glass by 0.6 to 1.2 V, depending on the layer, so only the mean of many is a prediction. A state's shares are as the DFT code divides it among the atoms, and another division would give other shares.", "zero_of_the_shifts": "The blank only adds HfO₂ to HfO₂, which should shift nothing, yet its vacuum step lies 0.26 ± 0.05 V from that of the stack with no layer, for an unknown cause. So the zero of these shifts is unsure by about that much, and those from the blank were mostly more negative than the measured ones.", "threshold_shift_of_all_cells_V": {"mean": -0.895, "standard_error": 0.082, "cells": 118, "mean_from_the_stack_with_no_layer": -0.644}, "left_out_of_the_mean_because": "the gap was under 0.2 eV", "r2SCAN": {"vacuum_step_hafnia_less_silica_eV": -1.025, "slab_gap_eV": 0.014, "highest_filled_state_shares": {"O": 0.93, "Si": 0.0, "Hf": 0.04, "Ge": 0.02, "Ra": 0.02}, "lowest_empty_state_shares": {"O": 0.94, "Si": 0.0, "Hf": 0.03, "Ge": 0.0, "Ra": 0.02}, "threshold_shift_V": -0.677, "largest_force_left_eV_per_angstrom": 0.103, "dopants": {"Ge": {"effective_coordination_number": 3.73, "oxygen_bond_angstrom": 1.79, "share_of_its_oxygens_on_Si": 0.67, "share_of_its_oxygens_on_Hf": 0.47}, "Ra": {"effective_coordination_number": 6.2, "oxygen_bond_angstrom": 2.792, "share_of_its_oxygens_on_Si": 0.04, "share_of_its_oxygens_on_Hf": 0.96}}, "Si_O_Si_bridges": 41, "oxygens_on_one_Si": 14, "O_O_bonds": 0}, "structure_from_the_learned_potentials": {"cell_angstrom": [10.5, 10.5, 30.0], "elements": "O O O O O Si Si Si Si O Si Si O O O O O O O O Si Si O O Si Si O O O O Si O O Si Si O O Si O O Si Si Si Si O Si O O O O O O Si Si O O O Si O O O O O Si O O O O O Si O O Hf O Hf Hf Hf Hf O O O O O O O O O O O Hf O O O O O O O O O O O O O O Hf Hf Hf O O O O O Hf Hf Hf O O O O O Hf Hf Hf Hf Hf Hf O Hf O Hf Hf O O O O O Hf Hf O O Hf O O O O O Ge Ra O O O O O Ge O O Ge O Ge O Ra Ra O Ra", "tags": "01101001111001001110010101100011110000111111101110000111000000000011100122111121112121122122212112121221121221212121121212212222112211112122211211111111111111111111", "positions_angstrom": [[1.5, 6.109, 8.777], [1.941, 3.618, 11.694], [1.66, 8.187, 11.272], [9.453, 1.032, 5.45], [9.527, 7.135, 12.522], [4.208, 8.184, 6.456], [9.647, 2.476, 6.245], [8.831, 5.71, 12.052], [0.09, 8.095, 11.668], [4.001, 9.558, 10.866], [8.337, 4.388, 9.554], [3.072, 6.487, 8.644], [7.533, 4.379, 8.147], [4.116, 3.397, 13.836], [8.498, 3.562, 5.832], [2.8, 2.696, 7.77], [2.114, 1.566, 9.971], [5.836, 1.599, 13.421], [3.682, 7.912, 12.768], [9.347, 2.106, 7.808], [7.524, 4.675, 6.56], [1.036, 4.452, 12.766], [7.769, 8.031, 7.889], [8.161, 1.043, 12.338], [6.704, 9.218, 7.919], [10.464, 6.461, 9.004], [4.632, 5.914, 13.984], [3.265, 4.152, 5.685], [8.193, 6.123, 6.176], [9.105, 8.671, 5.649], [2.132, 2.015, 11.508], [0.958, 1.242, 12.263], [8.974, 0.559, 9.969], [7.842, 1.384, 10.809], [9.963, 10.041, 5.962], [0.976, 9.902, 5.442], [5.645, 8.907, 6.734], [2.952, 1.328, 8.634], [6.286, 0.846, 10.651], [2.466, 2.304, 15.713], [4.742, 4.551, 14.807], [3.276, 8.123, 11.22], [0.771, 0.15, 13.463], [7.411, 1.314, 13.762], [7.722, 5.289, 13.139], [2.338, 2.895, 6.213], [10.379, 0.681, 14.672], [3.613, 6.918, 10.155], [8.034, 2.944, 10.307], [3.351, 7.867, 7.809], [0.69, 3.065, 6.081], [9.98, 10.101, 7.584], [4.397, 5.188, 6.324], [5.157, 10.328, 10.016], [5.953, 9.108, 9.338], [1.242, 5.097, 16.155], [5.934, 4.643, 6.12], [2.359, 10.478, 6.058], [3.961, 5.355, 7.892], [3.424, 9.337, 5.636], [2.252, 0.192, 7.69], [2.692, 1.472, 5.463], [4.458, 0.77, 8.898], [8.807, 7.499, 6.782], [10.143, 7.243, 7.646], [4.354, 6.725, 5.709], [10.086, 7.524, 10.189], [7.976, 5.534, 10.671], [9.81, 4.965, 9.118], [9.003, 0.622, 8.366], [7.481, 0.161, 7.936], [1.777, 5.842, 13.184], [3.982, 4.854, 24.129], [5.132, 3.102, 24.554], [7.05, 9.127, 19.422], [8.488, 4.638, 17.599], [2.777, 5.652, 17.37], [0.113, 10.07, 19.18], [10.381, 3.112, 24.558], [3.843, 9.892, 19.856], [1.682, 4.612, 18.783], [6.769, 2.985, 20.842], [2.689, 3.11, 24.504], [1.402, 3.148, 20.904], [5.452, 4.854, 22.74], [9.762, 1.381, 19.871], [7.961, 2.706, 16.964], [5.451, 8.355, 22.737], [10.378, 10.111, 24.552], [9.1, 1.215, 16.182], [7.936, 10.11, 24.503], [7.978, 8.359, 22.546], [5.452, 1.357, 22.735], [6.687, 10.281, 21.0], [2.687, 10.107, 24.5], [5.963, 8.184, 18.051], [6.723, 5.137, 18.228], [2.731, 1.362, 22.545], [3.483, 7.282, 18.337], [2.729, 8.361, 22.54], [3.874, 2.785, 20.239], [5.129, 10.106, 24.55], [5.126, 6.604, 24.552], [6.247, 4.166, 15.199], [5.453, 6.502, 19.06], [1.317, 10.112, 23.027], [2.919, 1.045, 20.446], [7.98, 4.858, 22.548], [10.377, 6.608, 24.554], [4.708, 0.771, 15.858], [7.935, 6.612, 24.503], [8.896, 5.131, 15.597], [6.57, 3.106, 23.028], [7.793, 1.442, 20.428], [1.32, 3.112, 23.029], [1.417, 10.056, 20.934], [6.742, 7.231, 20.428], [7.981, 1.361, 22.547], [7.158, 0.568, 18.694], [7.939, 3.11, 24.504], [3.006, 4.641, 20.412], [3.979, 8.355, 24.126], [9.23, 8.359, 24.131], [0.485, 2.892, 19.12], [6.566, 6.606, 23.028], [9.233, 4.858, 24.132], [2.685, 6.611, 24.496], [3.985, 1.356, 24.128], [1.715, 1.18, 18.812], [3.659, 1.371, 14.424], [6.568, 10.107, 23.028], [0.201, 8.361, 22.741], [1.345, 8.552, 18.789], [8.296, 2.641, 14.236], [9.012, 8.994, 19.637], [4.073, 6.513, 20.657], [9.233, 1.361, 24.132], [2.721, 8.103, 20.289], [0.203, 1.365, 22.741], [2.73, 4.856, 22.543], [1.315, 6.61, 23.024], [2.28, 10.387, 14.06], [1.491, 6.569, 20.917], [0.201, 4.86, 22.739], [0.037, 2.743, 16.899], [9.923, 10.295, 17.28], [7.854, 4.285, 14.552], [9.387, 6.395, 20.423], [4.164, 4.857, 18.706], [3.976, 4.609, 16.189], [10.13, 4.737, 12.0], [3.605, 1.639, 12.132], [9.338, 6.416, 17.885], [5.068, 2.877, 12.193], [9.328, 3.952, 19.271], [7.692, 0.313, 14.975], [1.14, 3.426, 15.707], [0.007, 9.375, 12.696], [3.102, 6.77, 13.95], [0.651, 3.524, 14.022], [3.322, 9.503, 17.01], [10.012, 7.634, 15.916], [2.665, 7.288, 15.544], [5.473, 2.566, 17.866]]}, "structure_after_r2SCAN": {"cell_angstrom": [10.5, 10.5, 30.0], "elements": "O O O O O Si Si Si Si O Si Si O O O O O O O O Si Si O O Si Si O O O O Si O O Si Si O O Si O O Si Si Si Si O Si O O O O O O Si Si O O O Si O O O O O Si O O O O O Si O O Hf O Hf Hf Hf Hf O O O O O O O O O O O Hf O O O O O O O O O O O O O O Hf Hf Hf O O O O O Hf Hf Hf O O O O O Hf Hf Hf Hf Hf Hf O Hf O Hf Hf O O O O O Hf Hf O O Hf O O O O O Ge Ra O O O O O Ge O O Ge O Ge O Ra Ra O Ra", "tags": "01101001111001001110010101100011110000111111101110000111000000000011100122111121112121122122212112121221121221212121121212212222112211112122211211111111111111111111", "positions_angstrom": [[1.5, 6.109, 8.777], [1.97, 3.506, 11.802], [1.716, 8.068, 11.388], [9.453, 1.032, 5.45], [9.649, 6.975, 12.534], [4.208, 8.184, 6.456], [9.647, 2.476, 6.245], [8.885, 5.572, 12.159], [0.128, 8.009, 11.69], [4.012, 9.492, 10.9], [8.32, 4.366, 9.582], [3.072, 6.487, 8.644], [7.533, 4.379, 8.147], [4.151, 3.179, 14.11], [8.498, 3.562, 5.832], [2.8, 2.696, 7.77], [2.17, 1.546, 10.009], [5.822, 1.36, 13.553], [3.825, 7.644, 12.735], [9.347, 2.106, 7.808], [7.524, 4.675, 6.56], [1.041, 4.275, 12.888], [7.769, 8.031, 7.889], [8.137, 0.981, 12.336], [6.704, 9.218, 7.919], [10.466, 6.471, 9.011], [4.562, 5.746, 14.293], [3.265, 4.152, 5.685], [8.193, 6.123, 6.176], [9.105, 8.671, 5.649], [2.171, 1.914, 11.572], [0.966, 1.138, 12.277], [8.97, 0.543, 9.967], [7.823, 1.347, 10.809], [9.963, 10.041, 5.962], [0.976, 9.902, 5.442], [5.645, 8.907, 6.734], [2.952, 1.328, 8.634], [6.27, 0.805, 10.659], [2.495, 2.004, 15.894], [4.756, 4.36, 15.064], [3.329, 8.03, 11.252], [0.79, 0.016, 13.451], [7.429, 1.132, 13.795], [7.84, 5.271, 13.355], [2.338, 2.895, 6.213], [10.453, 0.551, 14.713], [3.641, 6.874, 10.136], [8.015, 2.902, 10.288], [3.351, 7.867, 7.809], [0.69, 3.065, 6.081], [9.98, 10.101, 7.584], [4.397, 5.188, 6.324], [5.136, 10.3, 10.023], [5.936, 9.094, 9.324], [1.324, 4.68, 16.453], [5.934, 4.643, 6.12], [2.359, 10.478, 6.058], [3.961, 5.355, 7.892], [3.424, 9.337, 5.636], [2.252, 0.192, 7.69], [2.692, 1.472, 5.463], [4.458, 0.77, 8.898], [8.807, 7.499, 6.782], [10.143, 7.243, 7.646], [4.354, 6.725, 5.709], [10.12, 7.551, 10.186], [7.989, 5.427, 10.801], [9.782, 4.989, 9.158], [9.003, 0.622, 8.366], [7.481, 0.161, 7.936], [1.757, 5.676, 13.281], [3.96, 4.034, 24.443], [5.11, 2.283, 24.868], [7.011, 8.428, 19.678], [8.558, 3.956, 17.786], [2.766, 4.916, 17.822], [0.083, 9.379, 19.287], [10.36, 2.293, 24.872], [3.828, 9.133, 20.221], [1.719, 3.776, 19.129], [6.746, 2.216, 21.177], [2.668, 2.291, 24.819], [1.401, 2.304, 21.191], [5.43, 4.035, 23.054], [9.707, 0.643, 20.112], [7.955, 2.074, 17.137], [5.429, 7.536, 23.052], [10.356, 9.292, 24.867], [9.167, 0.732, 16.253], [7.914, 9.29, 24.818], [7.956, 7.54, 22.86], [5.431, 0.538, 23.049], [6.733, 9.468, 21.328], [2.665, 9.288, 24.815], [5.917, 7.449, 18.337], [6.826, 4.531, 18.49], [2.709, 0.543, 22.86], [3.438, 6.554, 18.681], [2.707, 7.542, 22.855], [3.894, 1.96, 20.589], [5.107, 9.287, 24.864], [5.104, 5.785, 24.867], [6.306, 4.064, 15.366], [5.451, 5.754, 19.332], [1.295, 9.293, 23.342], [2.846, 0.271, 20.752], [7.958, 4.039, 22.862], [10.356, 5.789, 24.868], [4.666, 0.312, 15.932], [7.913, 5.793, 24.818], [8.963, 4.664, 15.852], [6.548, 2.287, 23.342], [7.76, 0.665, 20.735], [1.298, 2.293, 23.344], [1.367, 9.243, 21.209], [6.661, 6.467, 20.753], [7.96, 0.542, 22.861], [7.004, -0.141, 19.024], [7.917, 2.29, 24.819], [3.034, 3.78, 20.765], [3.957, 7.536, 24.44], [9.208, 7.54, 24.446], [0.457, 2.153, 19.38], [6.544, 5.787, 23.343], [9.211, 4.039, 24.446], [2.663, 5.792, 24.811], [3.963, 0.536, 24.443], [1.672, 0.436, 19.08], [3.67, 1.077, 14.552], [6.546, 9.288, 23.342], [0.179, 7.542, 23.056], [1.32, 7.865, 18.986], [8.239, 2.473, 14.298], [8.968, 8.288, 19.752], [4.05, 5.769, 20.977], [9.211, 0.542, 24.447], [2.633, 7.423, 20.549], [0.181, 0.546, 23.056], [2.708, 4.037, 22.858], [1.293, 5.791, 23.339], [2.293, 10.2, 13.996], [1.513, 5.783, 21.202], [0.179, 4.041, 23.054], [0.021, 2.328, 17.061], [9.891, 9.782, 17.409], [7.88, 4.12, 14.65], [9.338, 5.707, 20.782], [4.194, 4.085, 19.083], [4.1, 4.336, 16.515], [10.111, 4.509, 12.144], [3.618, 1.536, 12.245], [9.522, 5.681, 18.203], [5.077, 2.742, 12.431], [9.333, 3.25, 19.507], [7.769, 0.05, 14.928], [1.116, 3.047, 15.844], [-0.024, 9.298, 12.678], [3.088, 6.645, 13.977], [0.699, 3.347, 14.169], [3.675, 8.832, 17.248], [10.292, 7.046, 16.073], [2.475, 7.302, 15.434], [5.454, 1.952, 18.007]]}, "run_times": ["melt and quench of 2 cells with the learned potential PET-MAD, 64 runs (164 atoms): 2,034 to 4,594 s each on 4 vCPUs (AMD EPYC, Intel Xeon).", "r²SCAN relaxation, 128 runs (164 atoms): 271 to 3,019 s each on 16 vCPUs (AMD EPYC, Intel Xeon).", "HSE06 single point, 4 runs (164 atoms): 438 to 837 s each on 16 vCPUs (AMD EPYC, Intel Xeon)."]}